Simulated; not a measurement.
{"material": "Pm-3m SrMg(100) on I4/mcm Ta₂Ni(110)", "family": "joints between two conductors", "design": {"substrate": "Ta2Ni", "film": "SrMg", "fit": 1}, "method": "One abrupt interface between two stoichiometric slabs in vacuum, at 0 K, with the film strained to the substrate. Each crystal was relaxed beforehand in r²SCAN+rVV10 in VASP. The learned potential PET-MAD ranked its faces and endings, and with D3 chose the arrangement, and but for a ferromagnet set the film's thinning and inner displacements and each slab's far face, which DFT holds as they are. r²SCAN+rVV10 in our DFT code (PAW, 480 eV, dipole correction) relaxed up to 6 Å on each side of the interface, and the same atoms of each slab alone, for up to three pairs of endings. The values are those of the pair with the highest work of separation less what its two cuts cost in the potential.", "check_against_measurements": {"summary": "The works were compared with published values for 30 pairs. The 6 pairs of solid elements, whose values rest on estimated surface energies, were 0.27 J/m² off (root mean square), but the 24 of a metal on a carbide, nitride or boride, mostly measured as liquid drops and then raised by 28% (the median by which the solid metals' calculated surface energies exceed their liquids' measured surface tensions), were 1.3 J/m² too high on average, and their differences hardly beat predicting none (1.15 against 1.26 J/m²). The work functions of 41 faces, nearly all of elements, were 0.31 eV off, and 0.11 eV too low on average. Works between other compounds, and the distance, are unchecked. About a fifth of the library was added after this comparison: most of its magnets, ordered alloys and semimetals, every crystal of over 24 atoms, and those with Pr, Nd or a noble gas.", "properties": {"work of separation": {"bar": "missed, with an error in a change of 1.18 J/m², against a bar of 0.45 and 1.44 for predicting no change", "least_change_taken_as_resolved": "1.45 J/m²"}, "contact potential": {"bar": "missed, with an error in a change of 0.41 eV, against a bar of 0.30 and 0.82 for predicting no change", "least_change_taken_as_resolved": "0.45 eV"}}}, "known_limit": "Where a line on other endings gives only their values, their warnings weren't printed. Such an ending may have a field, charge in its bands, next to no gap or rearranged atoms, as about half of those in a test of junctions did.", "warnings": ["Nothing tests whether the two crystals would react, or whether this interface could be grown. Other faces, endings or oxygen contents can give very different values."], "caution": "Some of these results are doubtful; see the notes after them.", "substrate": {"formula": "Ta2Ni", "space_group": "I4/mcm", "lattice_lengths_A": [6.167, 6.167, 4.831], "face": "(110)", "cells_in_the_ending": 1, "outer_planes_before_relaxing": "Ta₂, Ta at 1.4 Å, Ni₂ at 2.2 Å, Ta at 3.0 Å", "bare_work_function_eV": 3.97}, "film": {"formula": "SrMg", "space_group": "Pm-3m", "lattice_lengths_A": [4.179, 4.179, 4.179], "face": "(100)", "cells_in_the_ending": 1, "outer_planes_before_relaxing": "Mg, Sr at 2.1 Å", "bare_work_function_eV": 3.35}, "fit": "6 cells of SrMg(100) on 5 of Ta₂Ni(110), with [001] along [1-13], in 105.3 Å² and 126 atoms; the film is strained by +2.3% and −1.7% in the plane and −0.3% along its normal", "values": {"work_of_separation_J_per_m2": 3.07, "shortest_distance_across_A": 2.81, "contact_potential_eV": -0.62}, "standard_errors": {}, "definitions": {"work_of_separation_J_per_m2": "The energy to part the interface into two relaxed slabs, with the film still strained.", "shortest_distance_across_A": "The shortest distance between an atom of the substrate and one of the film.", "contact_potential_eV": "The film's work function less the substrate's, on the bare faces that join."}, "search": ["the learned potential PET-MAD, with D3's dispersion, relaxed 48 placings of 6 pairs of endings, and has a work of separation of 3.05 J/m² for this one", "Ta₂Ni ends, before relaxing and in one cell of its face, in Ta₂, Ta at 1.4 Å, Ni₂ at 2.2 Å, Ta at 3.0 Å", "SrMg ends, before relaxing and in one cell of its face, in Mg, Sr at 2.1 Å"], "other_endings": ["in the same DFT with Ta₂Ni ending in Ni₂, Ta at 0.8 Å, Ta₂ at 2.2 Å, which ranks 0.33 J/m² behind: contact potential −1.01 eV and work of separation 2.91 J/m²", "in the same DFT with Ta₂Ni ending in Ta, Ni₂ at 0.8 Å, Ta at 1.6 Å, Ta₂ at 3.0 Å, which ranks 0.50 J/m² behind: contact potential −0.68 eV and work of separation 2.55 J/m²"], "bonding": "shortest distance across 2.81 Å (Mg–Ta, the film's atom first); contacts within 1.17 times their covalent radii and 0.7 Å of both atoms' shortest: Mg–Ta 31.3 per nm² at 2.81–3.47 Å", "structure": {"cell_A": [[7.247, 4.36, 0.0], [-9.663, 8.721, 0.0], [0.0, 0.0, 38.4]], "symbols": "Ta Ni Ni Ta Ta Ta Ta Ni Ni Ta Ta Ta Ta Ni Ni Ta Ta Ta Ta Ni Ni Ta Ta Ta Ta Ni Ni Ta Ta Ta Ta Ni Ni Ta Ta Ta Ta Ni Ni Ta Ta Ta Ta Ni Ni Ta Ta Ta Ta Ni Ni Ta Ta Ta Ta Ni Ni Ta Ta Ta Ta Ni Ni Ta Ta Ta Ta Ni Ni Ta Ta Ta Ta Ni Ni Ta Ta Ta Ta Ni Ni Ta Ta Ta Ta Ni Ni Ta Ta Ta Sr Mg Sr Mg Sr Mg Sr Mg Sr Mg Sr Mg Sr Mg Sr Mg Sr Mg Sr Mg Sr Mg Sr Mg Sr Mg Sr Mg Sr Mg Sr Mg Sr Mg Sr Mg", "substrate_atoms": 90, "positions_from_the_learned_potential_A": [[-2.42, 10.9, 7.61], [-6.04, 8.72, 8.07], [-8.46, 8.72, 8.07], [-7.25, 6.54, 8.95], [-2.42, 12.29, 10.28], [-2.42, 9.52, 10.28], [-7.25, 6.54, 11.66], [-8.45, 8.72, 12.43], [-6.04, 8.72, 12.43], [-2.42, 10.9, 13.22], [-7.25, 7.92, 14.59], [-0.0, 9.52, 14.59], [-2.41, 10.9, 15.98], [-6.04, 8.72, 16.75], [-8.45, 8.72, 16.76], [-7.24, 6.54, 17.6], [-2.42, 12.24, 18.87], [-2.42, 9.51, 18.86], [-0.0, 6.54, 7.61], [-3.63, 4.36, 8.07], [1.21, 8.72, 8.07], [2.41, 6.54, 8.95], [-0.0, 7.93, 10.28], [-0.0, 5.16, 10.28], [2.42, 6.54, 11.66], [1.21, 8.72, 12.43], [-3.62, 4.36, 12.43], [-0.0, 6.54, 13.22], [2.41, 7.92, 14.59], [2.41, 5.16, 14.59], [-0.0, 6.54, 15.99], [-3.62, 4.36, 16.74], [1.21, 8.72, 16.76], [2.41, 6.54, 17.61], [0.02, 7.9, 18.89], [-0.03, 5.18, 18.9], [-4.83, 6.54, 7.61], [-1.21, 8.72, 8.07], [-3.63, 8.72, 8.07], [-2.42, 6.54, 8.95], [-4.84, 7.93, 10.28], [-4.83, 5.16, 10.28], [-2.42, 6.54, 11.66], [-3.62, 8.72, 12.43], [-1.21, 8.72, 12.43], [-4.83, 6.54, 13.22], [-2.42, 7.92, 14.59], [-2.41, 5.16, 14.59], [-4.83, 6.54, 15.97], [-1.2, 8.71, 16.76], [-3.63, 8.72, 16.75], [-2.41, 6.54, 17.61], [-4.87, 7.94, 18.85], [-4.78, 5.18, 18.85], [2.41, 2.18, 7.61], [6.04, 4.36, 8.07], [3.62, 4.36, 8.07], [-4.83, 10.9, 8.95], [2.41, 3.57, 10.28], [-7.25, 9.52, 10.28], [-4.83, 10.9, 11.66], [3.62, 4.36, 12.43], [6.04, 4.36, 12.43], [2.42, 2.18, 13.22], [4.83, 3.56, 14.59], [-4.83, 9.52, 14.59], [2.41, 2.18, 15.98], [6.05, 4.35, 16.74], [3.63, 4.36, 16.75], [-4.83, 10.9, 17.6], [2.41, 3.57, 18.85], [-7.25, 9.57, 18.87], [-2.42, 2.18, 7.61], [1.21, 4.36, 8.07], [-1.21, 4.36, 8.07], [-0.0, 2.18, 8.95], [-2.42, 3.57, 10.28], [4.83, 5.16, 10.28], [0.0, 2.18, 11.66], [-1.21, 4.36, 12.43], [1.21, 4.36, 12.43], [4.83, 6.54, 13.22], [-0.0, 3.56, 14.59], [0.0, 0.8, 14.59], [4.83, 6.54, 15.97], [1.2, 4.37, 16.76], [-1.21, 4.36, 16.76], [-0.0, 2.18, 17.59], [-2.46, 3.53, 18.85], [4.86, 5.13, 18.85], [-3.63, 4.35, 30.79], [-2.82, 7.26, 28.71], [-3.62, 4.35, 26.65], [-2.79, 7.13, 24.61], [-3.61, 4.35, 22.28], [-2.54, 6.88, 20.37], [-0.0, 6.53, 30.79], [0.81, 9.44, 28.71], [0.0, 6.53, 26.65], [0.83, 9.51, 24.52], [0.0, 6.53, 22.46], [0.16, 10.53, 20.37], [-5.64, 7.98, 30.79], [-4.83, 10.89, 28.71], [-5.63, 7.99, 26.65], [-4.83, 10.9, 24.6], [-5.34, 8.04, 22.43], [-4.83, 10.9, 20.39], [-2.02, 10.16, 30.79], [-8.45, 8.71, 28.71], [-2.01, 10.17, 26.65], [-8.45, 8.71, 24.48], [-2.19, 9.94, 22.49], [-8.45, 8.7, 21.43], [2.01, 2.9, 30.79], [2.82, 5.8, 28.71], [2.02, 2.9, 26.65], [2.8, 5.93, 24.61], [2.18, 3.12, 22.48], [2.54, 6.19, 20.37], [5.63, 5.08, 30.79], [-0.81, 3.62, 28.71], [5.64, 5.08, 26.65], [-0.82, 3.57, 24.53], [5.35, 5.03, 22.44], [-0.15, 2.51, 20.35]], "relaxed_positions_A": [[-2.42, 10.9, 7.61], [-6.04, 8.72, 8.07], [-8.46, 8.72, 8.07], [-7.25, 6.54, 8.95], [-2.42, 12.29, 10.28], [-2.42, 9.52, 10.28], [-7.25, 6.54, 11.66], [-8.45, 8.72, 12.43], [-6.04, 8.72, 12.43], [-2.42, 10.9, 13.22], [-7.26, 7.93, 14.59], [0.01, 9.51, 14.6], [-2.42, 10.89, 16.0], [-6.04, 8.72, 16.75], [-8.45, 8.72, 16.78], [-7.25, 6.54, 17.63], [-2.45, 12.25, 18.89], [-2.4, 9.52, 18.9], [-0.0, 6.54, 7.61], [-3.63, 4.36, 8.07], [1.21, 8.72, 8.07], [2.41, 6.54, 8.95], [-0.0, 7.93, 10.28], [-0.0, 5.16, 10.28], [2.42, 6.54, 11.66], [1.21, 8.72, 12.43], [-3.62, 4.36, 12.43], [0.0, 6.54, 13.22], [2.4, 7.93, 14.59], [2.42, 5.15, 14.59], [0.0, 6.54, 16.01], [-3.62, 4.36, 16.75], [1.21, 8.72, 16.79], [2.42, 6.54, 17.65], [0.01, 7.91, 18.92], [-0.01, 5.17, 18.92], [-4.83, 6.54, 7.61], [-1.21, 8.72, 8.07], [-3.63, 8.72, 8.07], [-2.42, 6.54, 8.95], [-4.84, 7.93, 10.28], [-4.83, 5.16, 10.28], [-2.42, 6.54, 11.66], [-3.62, 8.72, 12.43], [-1.21, 8.72, 12.43], [-4.83, 6.54, 13.22], [-2.42, 7.93, 14.59], [-2.41, 5.15, 14.59], [-4.83, 6.54, 16.0], [-1.2, 8.71, 16.77], [-3.62, 8.72, 16.79], [-2.42, 6.54, 17.65], [-4.89, 7.94, 18.9], [-4.78, 5.18, 18.89], [2.41, 2.18, 7.61], [6.04, 4.36, 8.07], [3.62, 4.36, 8.07], [-4.83, 10.9, 8.95], [2.41, 3.57, 10.28], [-7.25, 9.52, 10.28], [-4.83, 10.9, 11.66], [3.62, 4.36, 12.43], [6.04, 4.36, 12.43], [2.42, 2.18, 13.22], [4.82, 3.57, 14.59], [-4.82, 9.51, 14.59], [2.42, 2.18, 16.0], [6.04, 4.36, 16.75], [3.62, 4.36, 16.79], [-4.83, 10.9, 17.64], [2.4, 3.56, 18.9], [-7.22, 9.55, 18.89], [-2.42, 2.18, 7.61], [1.21, 4.36, 8.07], [-1.21, 4.36, 8.07], [-0.0, 2.18, 8.95], [-2.42, 3.57, 10.28], [4.83, 5.16, 10.28], [0.0, 2.18, 11.66], [-1.21, 4.36, 12.43], [1.21, 4.36, 12.43], [4.83, 6.54, 13.22], [-0.01, 3.57, 14.6], [0.01, 0.79, 14.59], [4.83, 6.54, 16.0], [1.2, 4.37, 16.77], [-1.21, 4.36, 16.79], [-0.0, 2.18, 17.63], [-2.47, 3.54, 18.89], [4.89, 5.14, 18.9], [-3.63, 4.35, 30.87], [-2.82, 7.26, 28.79], [-3.62, 4.35, 26.73], [-2.78, 7.11, 24.7], [-3.62, 4.35, 22.39], [-2.55, 6.89, 20.44], [-0.0, 6.53, 30.87], [0.8, 9.44, 28.79], [0.0, 6.54, 26.73], [0.84, 9.48, 24.66], [0.0, 6.54, 22.53], [0.16, 10.55, 20.42], [-5.64, 7.98, 30.87], [-4.83, 10.89, 28.79], [-5.63, 7.99, 26.73], [-4.83, 10.9, 24.73], [-5.36, 8.03, 22.6], [-4.83, 10.9, 20.47], [-2.02, 10.16, 30.87], [-8.46, 8.71, 28.79], [-2.01, 10.17, 26.73], [-8.45, 8.71, 24.55], [-2.17, 9.96, 22.64], [-8.45, 8.71, 21.44], [2.01, 2.9, 30.87], [2.82, 5.8, 28.79], [2.02, 2.9, 26.73], [2.78, 5.96, 24.7], [2.18, 3.11, 22.64], [2.55, 6.18, 20.44], [5.63, 5.08, 30.87], [-0.81, 3.62, 28.79], [5.64, 5.08, 26.73], [-0.84, 3.6, 24.66], [5.36, 5.04, 22.6], [-0.16, 2.52, 20.42]], "largest_force_eV_per_A": 0.026}, "notes_on_the_results": {"warnings": ["The interface has rearranged, moving an atom of Mg in SrMg by 1.3 Å. The work includes that, and another search could end elsewhere."]}, "run_times": ["structure search with the learned potential PET-MAD and D3 (126 atoms): 233 s on 16 vCPUs (AMD EPYC).", "r²SCAN+rVV10 relaxation of a slab in our DFT code, 6 runs (90 to 126 atoms): 104 to 604 s each on 16 vCPUs (AMD EPYC, Intel Xeon).", "r²SCAN+rVV10 single point of a slab in our DFT code, 6 runs (90 to 126 atoms): 146 to 368 s each on 16 vCPUs (AMD EPYC, Intel Xeon).", "r²SCAN+rVV10 relaxation of a slab in our DFT code (36 atoms): 165 s on 16 vCPUs (AMD EPYC).", "r²SCAN+rVV10 single point of a slab in our DFT code (36 atoms): 85 s on 16 vCPUs (AMD EPYC)."]}